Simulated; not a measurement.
{"formula": "La6CoNiAg2", "space_group": "R-3", "property": "Bader charges", "method": {"name": "r²SCAN, with Bader's analysis of the density", "program": "our DFT code", "known_error": "In our tests on over 100 crystals, our DFT code's and VASP's mean charges of an element differed by 0.01 e in the median, and by about 0.3 e at most, in perchlorates, where our DFT code's match a calculation with all the electrons."}, "notes": ["A Bader charge is not an oxidation state: in a salt it's usually smaller, and in an alloy it also counts how the atoms share the space.", "Our own script averages the atoms' charges, and gives any maximum of the density on a bond between two like atoms of a non-metal or metalloid to those atoms.", "Electrons between the atoms, as in an electride, count as an atom's unless the density has a maximum there.", "The remaining notes are on the crystal's structure and ground state.", "r²SCAN puts the magnetic metals Cr, Fe and Co too low in energy beside many of their compounds, so one that has been made can seem unstable, most of all where that element is among its competing phases."], "structure": {"cell": {"a": 7.684, "c": 17.44}, "sites": [["La", "18f", 0.0064, 0.407, 0.7496], ["Co", "3a", 0, 0, 0], ["Ni", "3b", 0, 0, 0.5], ["Ag", "6c", 0, 0, 0.2507]], "relaxed_in": "r²SCAN", "starting_structure": "a calculated one from the Alexandria database"}, "values": {"mean_charges_e": {"La": 1.04, "Co": -1.5, "Ni": -1.45, "Ag": -1.66}, "mean_basin_volumes_Å3": {"La": 28.2, "Co": 22.9, "Ni": 24.3, "Ag": 40.5}}, "ground_state": {"method": "r²SCAN", "program": "our DFT code", "energy_above_hull_meV_per_atom": 86, "magnetic_order": "none"}, "run_times": {"this_property": ["Our DFT code, r²SCAN single point with Bader charges (10 atoms, 324 k-points): 27 s on 16 vCPUs (Intel Xeon)."]}}